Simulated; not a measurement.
{"formula": "YAu6In", "space_group": "Pmm2", "property": "orbital make-up of the electronic states", "method": {"name": "r²SCAN, with Löwdin's projections of the states", "program": "our DFT code", "known_error": "In our tests on 61 crystals, our DFT code and VASP agreed within 0.05 eV on a centre and 1 point on a share nine times in ten, but another choice of orbitals often changes a share by 10 to 60% of itself, and typically moves a centre by 0.1 eV, or by 0.3 for an early metal's d and 0.7 for a metal's p."}, "notes": ["Our DFT code projects the states on free atoms' orbitals, made orthogonal by Löwdin's method, and our own script averages over energy, so counts and shares are approximate.", "A shell's centre is the mean energy of the middle 80% of its filled states, over all its element's atoms, and its marks are the means around their 10% and 90% points. Its count includes its share of the bonds, so a formally empty shell has one too.", "Energies are from the Fermi level, and states are counted down to −12 eV, or −17 for Y 4d, In 5s and In 5p. A shell may have gaps between its marks, so its centre is a mean and needn't be a level. Weight in a distant band can pull a mark far out, and the centre too.", "Densities of states are of both spins, and are converged to about 5%, except beside narrow peaks and in dips. Those at the Fermi level are averaged over about 0.1 eV, so beside a steep edge they take in its tail.", "The d shell of Y is wide enough to take in part of the neighbours' states, so its weight in the filled states and at the Fermi level can be too high.", "These states are calculated without spin–orbit coupling, which would split Au 5d and In 5p."], "caution": "Some of these results are doubtful; see the notes after them.", "structure": {"cell": {"a": 5.015, "b": 5.879, "c": 5.168}, "sites": [["Y", "1a", 0, 0, 0], ["Au", "1b", 0, 0.5, 0.0021], ["Au", "1c", 0.5, 0, 0.6807], ["Au", "2g", 0, 0.2584, 0.5007], ["Au", "2h", 0.5, 0.2504, 0.1859], ["In", "1d", 0.5, 0.5, 0.6914]], "relaxed_in": "r²SCAN", "starting_structure": "a calculated one from the Open Quantum Materials Database"}, "values": {"filled_shells": {"Y 4d": {"electrons_per_atom": 2.2, "centre_eV": -3.51, "lower_mark_eV": -6.6, "upper_mark_eV": -0.5}, "Au 5d": {"electrons_per_atom": 9.7, "centre_eV": -4.75, "lower_mark_eV": -6.3, "upper_mark_eV": -3.1}, "In 5s": {"electrons_per_atom": 1.3, "centre_eV": -6.3, "lower_mark_eV": -9.0, "upper_mark_eV": -1.0}, "In 5p": {"electrons_per_atom": 2.5, "centre_eV": -4.15, "lower_mark_eV": -7.3, "upper_mark_eV": -0.7}}, "states_at_the_fermi_level_per_eV_per_atom": 0.32, "mean_states_per_eV_per_atom_in_ranges_from_the_fermi_level": {"−1.5 to 0 eV": 0.31, "−0.3 to 0 eV": 0.33, "0 to 0.3 eV": 0.3, "0 to 1.5 eV": 0.36}, "shares_at_the_fermi_level_percent": {"Y 4d": 21, "Au 5d": 16, "In 5p": 12, "In 5s": 6, "the rest": 44}, "states_at_the_fermi_level_per_eV_per_atom_of_its_element": {"Y 4d": 0.55, "Au 5d": 0.07, "In 5s": 0.16, "In 5p": 0.31}}, "ground_state": {"method": "r²SCAN", "program": "our DFT code", "energy_above_hull_meV_per_atom": 41, "magnetic_order": "none"}, "notes_on_the_results": {"notes": ["Within 1.5 eV of the Fermi level the density of states, per eV and atom and averaged over about 0.1 eV, is highest (0.49) at +0.85 eV. Within 1.5 eV of the Fermi level it is lowest (0.24) at −0.40 eV.", "The rest of the states lies in shells that aren't named, such as most elements' outer s, or in no orbital, as between the atoms. At the Fermi level it is so large that the named shells are a poor description. Most metals' empty p shells aren't projected on, so their neighbours' counts and shares take in part of that weight.", "The remaining notes are on the crystal's structure and ground state.", "Another structure of this formula, one from Alexandria in space group C2/m, lies 12 meV per atom below the crystal."]}, "run_times": {"this_property": ["Our DFT code, r²SCAN single point with density of states (8 atoms, 294 k-points, 1,859-point k-mesh for the density of states): 64 s on 16 vCPUs (Intel Xeon)."]}}